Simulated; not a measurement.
{"formula": "C7H5NO4", "space_group": "P-1", "property": "orbital make-up of the electronic states", "method": {"name": "r²SCAN+rVV10, with Löwdin's projections of the states", "program": "our DFT code", "known_error": "In our tests on 61 crystals, our DFT code and VASP agreed within 0.05 eV on a centre and 1 point on a share nine times in ten, but another choice of orbitals often changes a share by 10 to 60% of itself, and typically moves a centre by 0.1 eV, or by 0.3 for an early metal's d and 0.7 for a metal's p."}, "notes": ["Our DFT code projects the states on free atoms' orbitals, made orthogonal by Löwdin's method, and our own script averages over energy, so counts and shares are approximate.", "A shell's centre is the mean energy of the middle 80% of its filled states, over all its element's atoms, and its marks are the means around their 10% and 90% points. Its count includes its share of the bonds, so a formally empty shell has one too.", "What a shell has below the lowest energy that is counted, as in the 2s bands of N, O and F, is left out, so its count can be short.", "Energies are from the valence-band top, and states are counted down to −12 eV. A shell may have gaps between its marks, so its centre is a mean and needn't be a level. Weight in a distant band can pull a mark far out, and the centre too.", "The shares of the highest filled and the lowest empty state are means over any states that are degenerate with them. Those within 0.3 eV can differ, since a flatter band nearby can outweigh that state.", "The rest of the states lies in shells that aren't named, such as most elements' outer s, or in no orbital, as between the atoms.", "The remaining notes are on the crystal's structure and ground state.", "In a crystal of molecules, the gap in r²SCAN+rVV10 was typically 35 to 45% narrower than by G₀W₀ in our tests."], "values": {"filled_shells": {"C 2p": {"electrons_per_atom": 2.7, "centre_eV": -4.38, "lower_mark_eV": -9.3, "upper_mark_eV": -0.5}, "H 1s": {"electrons_per_atom": 0.6, "centre_eV": -5.49, "lower_mark_eV": -9.9, "upper_mark_eV": -2.7}, "O 2p": {"electrons_per_atom": 4.5, "centre_eV": -3.48, "lower_mark_eV": -8.1, "upper_mark_eV": -0.8}, "N 2p": {"electrons_per_atom": 1.9, "centre_eV": -7.37, "lower_mark_eV": -9.5, "upper_mark_eV": -5.8}}, "shares_within_0.3_eV_of_the_valence_band_top_percent": {"C 2p": 67, "O 2p": 32, "the rest": 1}, "shares_within_0.3_eV_of_the_conduction_band_bottom_percent": {"O 2p": 44, "C 2p": 26, "N 2p": 26, "the rest": 3}, "shares_of_the_highest_filled_state_percent": {"C 2p": 88, "O 2p": 11, "the rest": 1}, "shares_of_the_lowest_empty_state_percent": {"O 2p": 39, "C 2p": 36, "N 2p": 20, "H 1s": 1, "the rest": 4}}, "structure": {"cell": {"a": 4.918, "b": 7.378, "c": 10.195, "alpha": 68.28, "beta": 78.6, "gamma": 70.69}, "sites": [["C", "2i", 0.0093, 0.0688, 0.3113], ["C", "2i", 0.021, 0.3467, 0.8828], ["C", "2i", 0.0287, 0.2126, 0.8037], ["C", "2i", 0.1689, 0.7341, 0.2952], ["C", "2i", 0.1952, 0.8724, 0.3502], ["C", "2i", 0.198, 0.8764, 0.7818], ["C", "2i", 0.2132, 0.015, 0.8405], ["H", "2i", 0.0261, 0.1784, 0.3541], ["H", "2i", 0.2261, 0.3853, 0.0066], ["H", "2i", 0.3459, 0.7245, 0.8108], ["H", "2i", 0.3535, 0.824, 0.4256], ["H", "2i", 0.3647, 0.9697, 0.9185], ["O", "2i", 0.1958, 0.514, 0.1062], ["O", "2i", 0.2265, 0.3893, 0.4016], ["O", "2i", 0.2554, 0.297, 0.9462], ["O", "2i", 0.3952, 0.5027, 0.6423], ["N", "2i", 0.3466, 0.524, 0.3537]], "relaxed_in": "r²SCAN+rVV10", "starting_structure": "a measured one from the Crystallography Open Database"}, "ground_state": {"method": "r²SCAN+rVV10", "program": "our DFT code", "energy_above_hull_meV_per_atom": 396, "magnetic_order": "none"}, "run_times": {"this_property": ["Our DFT code, r²SCAN+rVV10 single point with density of states (34 atoms, 72 k-points, 648-point k-mesh for the density of states): 52 s on 16 vCPUs (AMD EPYC)."]}}